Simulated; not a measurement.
{"material": "amorphous SiO₂/largely crystalline HfO₂ with an oxide layer of 75% Zr and 25% Ce", "family": "dipole layers between amorphous silica and largely crystalline hafnia", "design": {"dopant": "Ce", "codopant": "Zr", "share": 75}, "added_cations_1e14_per_cm2": {"Ce": 1.81, "Zr": 5.44}, "method": "Learned potentials made this structure. NEP89 quenched the two films, and PET-MAD relaxed them, and then, with every mass set to 25 u, melted the middle of the stack at 5000 K, held it at 3200 K for 4.5 ps, cooled it to 1400 K in 9 ps and then to 100 K, and relaxed it. r²SCAN at 500 eV (PAW, Γ point, dipole correction) then relaxed it for up to 12 steps, towards 0.12 eV/Å. Atoms tagged 0 stayed where the potentials put them, and those tagged 2 moved as one body. The undoped stacks' and crystalline oxides' values were calculated beforehand in the DFT code, with the same PAW files. A threshold shift is the vacuum step of a blank, which is the same stack with a layer of HfO₂, less this stack's.", "check_against_measurements": "This method missed its check: for six elements, differences between mean shifts were 0.32 V off, where 0.25 was allowed and predicting no change gives 0.44. That supports a large change's direction, and not its size. The other quantities are unchecked. No measured shift was compared for Ce. No measured shift was compared for Zr.", "limits": "There is no silicon channel, gate metal or fixed charge, and the layer was put at the interface by hand. The potentials have no explicit long-range electrostatics. PET-MAD's energies favour large dipoles more than r²SCAN's do, so it probably exaggerates differences between layers. The slab's free faces can set its gap. The melt's height is fixed by an assumed volume for each oxide, which the added thickness mostly repeats.", "note": "This is one small glass. Its step scatters from glass to glass by 0.6 to 1.2 V, depending on the layer, so only the mean of many is a prediction. A state's shares are as the DFT code divides it among the atoms, and another division would give other shares.", "zero_of_the_shifts": "The blank only adds HfO₂ to HfO₂, which should shift nothing, yet its vacuum step lies 0.26 ± 0.05 V from that of the stack with no layer, for an unknown cause. So the zero of these shifts is unsure by about that much, and those from the blank were mostly more negative than the measured ones.", "threshold_shift_of_all_cells_V": {"mean": -0.289, "standard_error": 0.06, "cells": 124, "mean_from_the_stack_with_no_layer": -0.02}, "r2SCAN": {"vacuum_step_hafnia_less_silica_eV": -1.073, "slab_gap_eV": 1.819, "highest_filled_state_shares": {"O": 0.96, "Si": 0.01, "Hf": 0.01, "Zr": 0.02, "Ce": 0.01}, "lowest_empty_state_shares": {"O": 0.06, "Si": 0.0, "Hf": 0.01, "Zr": 0.0, "Ce": 0.93}, "threshold_shift_V": 0.097, "largest_force_left_eV_per_angstrom": 0.078, "dopants": {"Ce": {"effective_coordination_number": 5.38, "oxygen_bond_angstrom": 2.213, "share_of_its_oxygens_on_Si": 0.38, "share_of_its_oxygens_on_Hf": 0.54}, "Zr": {"effective_coordination_number": 5.01, "oxygen_bond_angstrom": 2.085, "share_of_its_oxygens_on_Si": 0.39, "share_of_its_oxygens_on_Hf": 0.43}}, "Si_O_Si_bridges": 42, "oxygens_on_one_Si": 12, "O_O_bonds": 0}, "structure_from_the_learned_potentials": {"cell_angstrom": [10.5, 10.5, 29.0], "elements": "O O O O O O Si O Si Si Si O O O O O Si Si Si O O O O O O Si Si Si O O O Si O O O O Si O O O O Si O O O O Si Si O O Si Si O O Si O O O O O Si Si Si Si O O O Si O O O Si O O Hf O O Hf O Hf O O O Hf O Hf O O O O Hf O Hf Hf Hf Hf O O O O O O Hf O O O Hf O Hf O O O O Hf O O Hf Hf O O O Hf O O Hf O Hf O O O Hf Hf O O O Hf Hf O O O O Hf O O O O O Zr O O O O Zr O O Zr O O Zr Ce O O Ce O O Zr O Zr", "tags": "101110011011010001010010011000100001011110010000100011110011111001010101211122122221221112212111211211222111121122221212211221122111221221112221111111111111111111111111", "positions_angstrom": [[7.804, 2.612, 9.614], [5.072, 6.774, 6.308], [5.082, 6.732, 9.899], [7.57, 4.392, 11.323], [0.348, 8.321, 11.709], [7.881, 7.636, 5.97], [1.552, 8.604, 6.313], [6.424, 8.439, 10.99], [4.459, 5.287, 9.497], [4.148, 9.952, 6.145], [0.275, 1.051, 12.954], [1.674, 6.113, 12.276], [2.979, 3.093, 6.215], [2.638, 2.538, 15.117], [3.766, 5.393, 8.037], [9.77, 1.144, 8.402], [4.413, 2.364, 6.446], [4.582, 1.283, 11.541], [8.202, 1.289, 8.806], [3.489, 4.938, 10.75], [1.189, 4.68, 7.797], [5.832, 3.13, 6.138], [2.936, 8.807, 11.26], [2.469, 7.542, 7.177], [9.342, 5.638, 5.249], [0.511, 6.746, 11.397], [2.571, 2.738, 13.519], [9.357, 4.074, 5.696], [6.7, 7.83, 8.162], [0.802, 9.751, 7.176], [0.956, 6.583, 9.818], [0.252, 5.694, 8.658], [4.373, 0.968, 5.598], [9.897, 6.681, 7.657], [2.63, 5.498, 5.714], [5.676, 4.222, 9.45], [3.447, 0.871, 8.599], [4.915, 8.751, 14.123], [0.847, 9.852, 9.74], [5.346, 10.496, 12.143], [9.625, 6.015, 11.784], [7.42, 2.819, 6.418], [1.883, 1.278, 8.416], [3.09, 4.261, 13.305], [0.444, 3.66, 5.608], [4.423, 2.023, 8.035], [1.805, 4.212, 6.34], [0.62, 0.262, 8.416], [5.795, 2.355, 11.306], [3.784, 10.035, 7.738], [9.432, 7.019, 6.117], [6.34, 7.835, 6.584], [3.582, 1.83, 12.659], [9.683, 4.781, 9.516], [6.548, 7.436, 9.712], [2.161, 7.094, 15.071], [8.34, 2.939, 5.01], [7.462, 1.465, 7.351], [3.683, 10.002, 18.499], [1.03, 2.5, 13.094], [3.132, 5.471, 12.255], [8.679, 5.368, 10.652], [0.66, 6.857, 15.661], [3.541, 6.37, 6.763], [8.438, 3.956, 7.094], [7.766, 0.018, 9.677], [2.795, 9.296, 5.44], [6.668, 3.386, 10.422], [5.598, 9.187, 6.02], [1.403, 0.173, 12.177], [0.24, 7.899, 5.574], [1.431, 9.429, 11.187], [7.797, 3.047, 21.972], [4.797, 0.854, 16.414], [2.229, 6.582, 19.948], [1.162, 8.381, 20.149], [7.796, 10.048, 21.972], [3.958, 1.294, 22.469], [7.372, 0.875, 15.595], [1.293, 6.543, 23.564], [7.84, 1.296, 23.929], [10.325, 6.545, 22.17], [10.324, 3.044, 22.172], [7.427, 2.993, 19.923], [2.587, 4.793, 23.94], [1.293, 3.043, 23.565], [8.928, 8.271, 20.246], [3.622, 6.569, 18.514], [3.708, 1.384, 20.252], [7.84, 4.795, 23.927], [6.547, 3.042, 23.559], [3.67, 8.288, 20.375], [9.21, 4.794, 22.456], [2.34, 3.045, 19.872], [4.86, 4.925, 18.5], [7.556, 9.995, 19.793], [0.147, 1.293, 23.985], [0.824, 6.644, 18.482], [6.188, 9.959, 18.116], [5.4, 1.292, 23.99], [4.008, 5.069, 16.426], [0.923, 10.122, 18.34], [1.293, 10.042, 23.565], [0.146, 4.794, 23.986], [2.546, 6.546, 21.983], [4.687, 8.255, 16.589], [7.889, 2.605, 16.662], [8.875, 4.877, 20.258], [4.909, 1.171, 18.402], [10.323, 10.043, 22.173], [1.191, 4.733, 20.037], [0.947, 5.273, 16.353], [5.071, 10.043, 22.177], [6.547, 6.542, 23.558], [2.588, 1.296, 23.941], [5.4, 8.292, 23.99], [4.879, 8.272, 18.661], [9.21, 1.294, 22.457], [8.94, 1.194, 20.304], [2.545, 3.048, 21.982], [7.798, 6.547, 21.972], [7.529, 6.549, 19.79], [8.834, 2.907, 18.479], [2.588, 8.295, 23.938], [3.959, 8.293, 22.467], [6.299, 2.886, 17.948], [10.289, 8.395, 18.577], [5.4, 4.793, 23.99], [7.839, 8.294, 23.926], [6.152, 6.521, 18.182], [2.289, 10.101, 19.907], [10.222, 1.228, 18.625], [0.146, 8.292, 23.987], [5.071, 3.043, 22.177], [3.734, 4.738, 20.281], [6.547, 10.042, 23.559], [9.211, 8.293, 22.456], [8.91, 10.029, 18.251], [8.752, 6.721, 18.1], [6.368, 4.718, 19.92], [5.072, 6.542, 22.175], [3.958, 4.793, 22.468], [2.545, 10.049, 21.982], [6.398, 8.282, 20.061], [3.809, 0.837, 10.185], [10.47, 0.322, 14.355], [7.841, 6.546, 9.954], [5.836, 9.833, 15.794], [9.438, 1.174, 12.058], [8.102, 9.672, 13.671], [1.077, 2.988, 18.034], [7.647, 8.65, 16.049], [4.674, 8.495, 12.149], [6.226, 6.292, 15.099], [4.191, 6.555, 12.863], [4.275, 6.881, 15.177], [9.709, 6.577, 14.927], [6.389, 1.243, 19.938], [7.947, 6.571, 15.971], [7.79, 10.308, 11.85], [8.324, 4.475, 16.327], [0.126, 8.227, 16.503], [10.155, 4.853, 18.355], [9.597, 1.443, 16.631], [3.637, 3.114, 18.195], [2.428, 3.823, 16.548], [1.159, 1.394, 20.112], [9.09, 10.144, 15.614]]}, "structure_after_r2SCAN": {"cell_angstrom": [10.5, 10.5, 29.0], "elements": "O O O O O O Si O Si Si Si O O O O O Si Si Si O O O O O O Si Si Si O O O Si O O O O Si O O O O Si O O O O Si Si O O Si Si O O Si O O O O O Si Si Si Si O O O Si O O O Si O O Hf O O Hf O Hf O O O Hf O Hf O O O O Hf O Hf Hf Hf Hf O O O O O O Hf O O O Hf O Hf O O O O Hf O O Hf Hf O O O Hf O O Hf O Hf O O O Hf Hf O O O Hf Hf O O O O Hf O O O O O Zr O O O O Zr O O Zr O O Zr Ce O O Ce O O Zr O Zr", "tags": "101110011011010001010010011000100001011110010000100011110011111001010101211122122221221112212111211211222111121122221212211221122111221221112221111111111111111111111111", "positions_angstrom": [[7.805, 2.615, 9.602], [5.072, 6.774, 6.308], [5.072, 6.73, 9.894], [7.59, 4.361, 11.335], [0.38, 8.316, 11.717], [7.881, 7.636, 5.97], [1.552, 8.604, 6.313], [6.462, 8.417, 10.975], [4.458, 5.277, 9.496], [4.148, 9.952, 6.145], [0.286, 1.048, 12.872], [1.654, 6.061, 12.254], [2.979, 3.093, 6.215], [2.644, 2.457, 15.06], [3.766, 5.393, 8.037], [9.77, 1.144, 8.402], [4.413, 2.364, 6.446], [4.598, 1.263, 11.521], [8.202, 1.289, 8.806], [3.474, 4.904, 10.727], [1.189, 4.68, 7.797], [5.832, 3.13, 6.138], [2.95, 8.784, 11.209], [2.469, 7.542, 7.177], [9.342, 5.638, 5.249], [0.512, 6.745, 11.388], [2.572, 2.712, 13.473], [9.357, 4.074, 5.696], [6.7, 7.83, 8.162], [0.802, 9.751, 7.176], [0.954, 6.591, 9.807], [0.252, 5.694, 8.658], [4.373, 0.968, 5.598], [9.897, 6.681, 7.657], [2.63, 5.498, 5.714], [5.683, 4.222, 9.448], [3.447, 0.871, 8.599], [4.939, 8.716, 14.05], [0.836, 9.823, 9.717], [5.365, 10.473, 12.099], [9.605, 6.048, 11.757], [7.42, 2.819, 6.418], [1.883, 1.278, 8.416], [3.092, 4.238, 13.291], [0.444, 3.66, 5.608], [4.423, 2.023, 8.035], [1.805, 4.212, 6.34], [0.62, 0.262, 8.416], [5.8, 2.348, 11.296], [3.784, 10.035, 7.738], [9.432, 7.019, 6.117], [6.34, 7.835, 6.584], [3.598, 1.816, 12.627], [9.699, 4.764, 9.514], [6.549, 7.411, 9.704], [2.198, 7.034, 14.972], [8.34, 2.939, 5.01], [7.462, 1.465, 7.351], [3.709, 9.955, 18.388], [1.035, 2.499, 13.026], [3.121, 5.443, 12.231], [8.684, 5.344, 10.643], [0.695, 6.802, 15.559], [3.541, 6.37, 6.763], [8.438, 3.956, 7.094], [7.744, 0.014, 9.652], [2.795, 9.296, 5.44], [6.673, 3.382, 10.42], [5.598, 9.187, 6.02], [1.432, 0.184, 12.108], [0.24, 7.899, 5.574], [1.449, 9.414, 11.156], [7.816, 3.0, 21.858], [4.835, 0.811, 16.315], [2.26, 6.536, 19.835], [1.187, 8.34, 20.037], [7.815, 10.001, 21.859], [3.977, 1.246, 22.355], [7.402, 0.839, 15.504], [1.311, 6.496, 23.45], [7.859, 1.248, 23.816], [10.343, 6.498, 22.057], [10.342, 2.997, 22.059], [7.46, 2.947, 19.812], [2.606, 4.746, 23.827], [1.312, 2.996, 23.451], [8.956, 8.226, 20.131], [3.653, 6.515, 18.402], [3.732, 1.338, 20.136], [7.859, 4.748, 23.814], [6.566, 2.995, 23.445], [3.69, 8.242, 20.26], [9.229, 4.747, 22.343], [2.368, 2.995, 19.764], [4.9, 4.868, 18.404], [7.586, 9.953, 19.677], [0.165, 1.246, 23.871], [0.858, 6.6, 18.382], [6.215, 9.915, 18.017], [5.419, 1.245, 23.876], [4.044, 5.019, 16.324], [0.948, 10.082, 18.228], [1.312, 9.995, 23.451], [0.165, 4.747, 23.873], [2.565, 6.499, 21.869], [4.733, 8.209, 16.497], [7.913, 2.578, 16.552], [8.904, 4.831, 20.145], [4.938, 1.123, 18.298], [10.342, 9.996, 22.06], [1.221, 4.683, 19.914], [0.974, 5.226, 16.261], [5.09, 9.996, 22.064], [6.566, 6.495, 23.444], [2.606, 1.249, 23.828], [5.418, 8.245, 23.876], [4.907, 8.224, 18.56], [9.229, 1.246, 22.343], [8.965, 1.155, 20.187], [2.564, 3.0, 21.868], [7.816, 6.5, 21.858], [7.557, 6.505, 19.68], [8.859, 2.87, 18.363], [2.607, 8.248, 23.825], [3.978, 8.246, 22.354], [6.324, 2.86, 17.843], [10.321, 8.348, 18.471], [5.419, 4.746, 23.876], [7.858, 8.247, 23.813], [6.183, 6.469, 18.084], [2.311, 10.056, 19.791], [10.254, 1.192, 18.512], [0.164, 8.245, 23.873], [5.09, 2.996, 22.064], [3.762, 4.688, 20.17], [6.566, 9.995, 23.445], [9.23, 8.246, 22.343], [8.939, 9.993, 18.13], [8.782, 6.672, 17.992], [6.398, 4.67, 19.822], [5.09, 6.495, 22.062], [3.977, 4.746, 22.355], [2.564, 10.002, 21.869], [6.43, 8.237, 19.953], [3.822, 0.822, 10.17], [10.48, 0.292, 14.255], [7.814, 6.478, 9.912], [5.878, 9.793, 15.703], [9.452, 1.176, 11.974], [8.089, 9.622, 13.63], [1.103, 2.945, 17.927], [7.691, 8.606, 15.98], [4.692, 8.464, 12.106], [6.269, 6.27, 14.988], [4.195, 6.522, 12.802], [4.314, 6.819, 15.117], [9.745, 6.525, 14.818], [6.418, 1.201, 19.827], [7.989, 6.54, 15.874], [7.794, 10.314, 11.821], [8.351, 4.447, 16.238], [0.166, 8.168, 16.402], [10.182, 4.805, 18.251], [9.625, 1.423, 16.521], [3.671, 3.069, 18.086], [2.456, 3.778, 16.456], [1.179, 1.354, 20.005], [9.114, 10.116, 15.532]]}, "run_times": ["melt and quench of 2 cells with the learned potential PET-MAD, 64 runs (168 atoms): 2,177 to 7,781 s each on 4 vCPUs (AMD EPYC, Intel Xeon).", "r²SCAN relaxation, 128 runs (168 atoms): 385 to 3,536 s each on 16 vCPUs (AMD EPYC, Intel Xeon).", "HSE06 single point, 4 runs (168 atoms): 550 to 2,776 s each on 16 vCPUs (AMD EPYC, Intel Xeon)."]}